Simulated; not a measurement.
{"formula": "LaZn2AlGe", "space_group": "P4/nmm", "property": "surface energy and work function", "of": {"face": "(1 0 0)", "termination": "LaZn2AlGe, with LaZn2AlGe at 2.14 Å beneath it as cut"}, "method": {"name": "r²SCAN on a slab", "program": "dft", "known_error": "In our r²SCAN tests, work functions were 0.2 eV too low on average and up to 0.7 (37 faces of 16 crystals), and five elements' mean surface energies within 21% of measurement; compounds' are untested."}, "notes": ["The surface stress is rough: in our test on one face of a metal, it went from 0.8 to 1.9 N/m with the mesh and the thickness.", "The slab is bare and stoichiometric. A learned potential (PET-OMat) chose its cut and starting positions, from which r²SCAN relaxed it. A reconstruction may have been missed, and no other thickness was tried."], "structure": {"origin_choice": 2, "cell": {"a": 4.278, "c": 10.698}, "sites": [["La", "2c", 0.25, 0.25, 0.2474], ["Zn", "2a", 0.75, 0.25, 0], ["Zn", "2c", 0.25, 0.25, 0.6331], ["Al", "2b", 0.75, 0.25, 0.5], ["Ge", "2c", 0.25, 0.25, 0.8649]], "relaxed_in": "r²SCAN", "starting_structure": "a guess, made by putting other elements into another crystal's structure, and relaxing or resizing it with learned potentials", "slab": {"atoms": 30, "thickness_A": 12.8, "surface_cell": {"a": 4.28, "b": 10.7, "gamma": 90.0}}}, "values": {"surface_energy_J_per_m2": 1.11, "work_function_eV": 3.95, "tensile_surface_stress_averaged_over_directions_N_per_m": 1.5, "outer_atoms_move_out_from_slab_middle_A": {"La": -0.1, "Zn": 0.09, "Al": 0.01, "Ge": 0.03}}, "ground_state": {"method": "r²SCAN", "program": "dft", "energy_above_hull_meV_per_atom": 0, "magnetic_order": "none"}, "notes_on_the_results": {"notes": ["The cut breaks 13.1 La–Zn (3.28 to 3.40 Å), 8.7 La–Ge (3.25 Å), 4.4 La–Al (3.45 Å), 4.4 Zn–Al (2.57 Å) and 4.4 Zn–Ge (2.58 Å) bonds per nm², besides 4.4 Al–Al (3.02 Å) and 4.4 Zn–Zn (3.02 Å) contacts, for the two new faces together."]}, "run_times": {"this_property": ["The learned potential PET-OMat, first guess at the structure, which DFT may not use (10 atoms): 11 s on 4 vCPUs (Intel Xeon).", "The learned potential PET-OMat, screening and relaxations of candidate slabs, 3 runs (at most 112 atoms): from 27 s (1 face) to 3.8 min (13 faces) on 16 vCPUs (Intel Xeon), summing to 4.7 min.", "r²SCAN relaxation in a fixed cell, 6 runs (cell with vacuum): from 10 s (10 atoms, 81 k-points, 4 steps) to 46 s (20 atoms, 45 k-points, 6 steps) on 16 vCPUs, summing to 2.8 min.", "r²SCAN single point, 10 runs: from 12 s (10 atoms, 1,183 k-points) to 63 s (40 atoms, 45 k-points, cell with vacuum) on 16 vCPUs, summing to 4.5 min.", "r²SCAN single point (10 atoms, 169 k-points, cell with vacuum): 30 s on 4 vCPUs (AMD EPYC).", "Together these used 3.3 vCPU-hours.", "These runs were for 6 cuts of its faces together."]}}